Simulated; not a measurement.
{"formula": "Ag2Cr3TaS8", "space_group": "Pmna", "property": "orbital make-up of the electronic states", "method": {"name": "r²SCAN, with Löwdin's projections of the states", "program": "our DFT code", "known_error": "In our tests on 61 crystals, our DFT code and VASP agreed within 0.05 eV on a centre and 1 point on a share nine times in ten, but another choice of orbitals often changes a share by 10 to 60% of itself, and typically moves a centre by 0.1 eV, or by 0.3 for an early metal's d and 0.7 for a metal's p."}, "notes": ["Our DFT code projects the states on free atoms' orbitals, made orthogonal by Löwdin's method, and our own script averages over energy, so counts and shares are approximate.", "A shell's centre is the mean energy of the middle 80% of its filled states, over all its element's atoms, and its marks are the means around their 10% and 90% points. Its count includes its share of the bonds, so a formally empty shell has one too.", "The shares of the highest filled and the lowest empty state are means over any states that are degenerate with them. Those within 0.3 eV can differ, since a flatter band nearby can outweigh that state.", "The rest of the states lies in shells that aren't named, such as most elements' outer s, or in no orbital, as between the atoms. Most metals' empty p shells aren't projected on, so their neighbours' counts and shares take in part of that weight.", "These states are calculated without spin–orbit coupling, which would split Ta 5d.", "The remaining notes are on the crystal's structure and ground state.", "r²SCAN can choose the wrong magnetic order, or give one to a crystal that really has none."], "caution": "The crystal's structure or ground state is in some doubt; see the notes after the results.", "values": {"filled_shells": {"Ag 4d": {"electrons_per_atom": 9.7, "centre_eV": -3.69, "lower_mark_eV": -5.2, "upper_mark_eV": -1.7}, "Cr 3d": {"electrons_per_atom": 4.7, "centre_eV": -2.42, "lower_mark_eV": -5.5, "upper_mark_eV": -1.0}, "Ta 5d": {"electrons_per_atom": 3.4, "centre_eV": null, "lower_mark_eV": null, "upper_mark_eV": -1.6}, "S 3p": {"electrons_per_atom": 4.7, "centre_eV": -3.47, "lower_mark_eV": -5.5, "upper_mark_eV": -1.1}}, "shares_within_0.3_eV_of_the_valence_band_top_percent": {"S 3p": 72, "Ag 4d": 16, "Cr 3d": 7, "Ta 5d": 3, "the rest": 3}, "shares_within_0.3_eV_of_the_conduction_band_bottom_percent": {"Ta 5d": 58, "Cr 3d": 18, "S 3p": 12, "Ag 4d": 1, "the rest": 10}, "shares_of_the_highest_filled_state_percent": {"S 3p": 80, "Ag 4d": 17, "Cr 3d": 1, "the rest": 2}, "shares_of_the_lowest_empty_state_percent": {"Ta 5d": 58, "Cr 3d": 25, "S 3p": 7, "Ag 4d": 1, "the rest": 10}}, "structure": {"cell": {"a": 7.307, "b": 7.203, "c": 10.254}, "sites": [["Ag", "4h", 0, 0.2312, 0.373], ["Cr", "2a", 0, 0, 0], ["Cr", "4g", 0.25, 0.7431, 0.25], ["Ta", "2d", 0, 0.5, 0], ["S", "4h", 0, 0.0405, 0.7662], ["S", "4h", 0, 0.4838, 0.7615], ["S", "8i", 0.2269, 0.2488, 0.9874]], "relaxed_in": "r²SCAN", "starting_structure": "a calculated one from the Materials Project"}, "ground_state": {"method": "r²SCAN", "program": "our DFT code", "energy_above_hull_meV_per_atom": 0, "magnetic_order": "antiferromagnetic"}, "notes_on_the_results": {"notes": ["Part of Ta 5d lies far down, among the s bands, which pull its lower mark down to −11.0 eV, and can pull its centre too, which comes out at −4.51 eV, so neither is given as a value.", "Energies are from the valence-band top, and states are counted down to −12 eV, or −17 for Cr 3d, Ta 5d and S 3p. A shell may have gaps between its marks, so its centre is a mean and needn't be a level. Weight in a distant band can pull a mark far out, and the centre too.", "The remaining notes are on the crystal's structure and ground state.", "The crystal's relaxation began in space group P222_1 with 28 atoms in the primitive cell, and ended within 0.03 Å of the higher symmetry of space group Pmna.", "Without a U, the gap in r²SCAN of a compound with moments on an open d shell can be several times too narrow."]}, "run_times": {"this_property": ["Our DFT code, r²SCAN single point with density of states (56 atoms, 36 k-points, 192-point k-mesh for the density of states, spin-polarised): 17 min on 16 vCPUs (AMD EPYC)."]}}